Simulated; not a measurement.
{"formula": "Y2Te", "space_group": "Pnma", "property": "relaxed structure and formation energy", "method": {"name": "r²SCAN+rVV10", "program": "dft", "known_error": "On compounds with a large volume per atom in our tests, it missed measured formation enthalpies by 0.06 eV per atom and volumes by 1.7% on average. Its competing phases and elements may have used any of our builds. Put on one zero, their energies agreed within 0.13 meV per atom in nine of ten, but about one magnetic run in fifty ended in another state."}, "notes": ["A learned potential took the relaxation's first steps, and DFT finished it. No distortion of lower symmetry was looked for, except any that an order of spins or orbitals brings, so the crystal may be unstable against one.", "The values with spin–orbit coupling rest on a further run, with no atom moved and the spins started along c. All the others leave it out.", "The hull is built from a list of measured and predicted phases of these elements, in the same method. Most of those were relaxed by a learned potential and then loosely by DFT, which in a few left the potential's cell as it was.", "In our tests the cohesive energies of 22 transition metals missed by 0.4 eV per atom on average, and a compound carries its elements' errors in proportion.", "The states at the Fermi level are averaged over about 0.1 eV.", "A label such as Y1 counts that element's sites, in the structure's order.", "The formation energy is relative to hcp Y (ferromagnetic in r²SCAN+rVV10, unlike the real metal; the moments lower that metal by about 40 meV per Y atom) and trigonal Te.", "Our list of phases has no other structure of this formula, so none was compared."], "caution": "Some of these results are doubtful; see the notes after them.", "values": {"formation_energy_eV_per_atom": -1.071, "energy_above_hull_meV_per_atom": 1, "cohesive_energy_eV_per_atom": 4.8, "band_gap_eV": 0.0, "states_at_fermi_level_per_eV_per_atom": 0.66, "unenhanced_sommerfeld_coefficient_mJ_per_K2_per_mol_of_atoms": 1.55, "density_g_per_cm3": 5.87, "volume_Å3_per_atom": 28.78, "magnetic_order": "ferromagnetic", "kind_of_order_is_decided_in_this_method": false, "net_moment_μB_per_formula_unit": 0.52, "formation_energy_with_spin_orbit_eV_per_atom": -1.065, "band_gap_with_spin_orbit_eV": 0.0, "states_at_fermi_level_with_spin_orbit_per_eV_per_atom": 0.66, "dimensions_of_bonding": 3, "is_polar": false, "nearest_neighbours_Å": {"Y–Te": 3.03}, "neighbours": {"Y1": "2 Te at 3.13 and 3.30 Å and 9 Y at 3.38 to 3.80 Å", "Y2": "3 Te (2 at 3.17 and 1 at 3.22 Å) and 8 Y at 3.45 to 3.72 Å", "Y3": "5 Te (1 at 3.03, 2 at 3.10 and 2 at 3.12 Å) and 5 Y (2 at 3.68, 1 at 3.72 and 2 at 3.84 Å) [YTe₅ square pyramid]", "Y4": "5 Te (4 at 3.09 to 3.36 and 1 at 3.77 Å) and 10 Y at 3.53 to 4.15 Å", "Y5": "4 Te at 3.13 Å and 6 Y (2 at 3.50, 2 at 3.54 and 2 at 3.92 Å)", "Y6": "5 Te (2 at 3.10, 2 at 3.11 and 1 at 3.18 Å) and 6 Y (2 at 3.64, 2 at 3.80 and 2 at 3.84 Å)", "Te1": "7 Y at 3.03 to 3.13 Å", "Te2": "8 Y at 3.12 to 3.36 Å", "Te3": "9 Y (8 at 3.10 to 3.30 and 1 at 3.77 Å)"}, "lowest_mixture_of_other_formulas": [{"formula": "Y8Te3", "space_group": "C2/m", "share_of_atoms": 0.524, "formation_energy_eV_per_atom": -0.882, "structure_is_from": "the Materials Project"}, {"formula": "Y3Te2", "space_group": "Pnma", "share_of_atoms": 0.476, "formation_energy_eV_per_atom": -1.281, "structure_is_from": "Alexandria"}], "energy_above_that_mixture_meV_per_atom": 1}, "structure": {"cell": {"a": 21.878, "b": 4.096, "c": 11.56}, "sites": [["Y", "4c", 0.0159, 0.25, 0.1124], ["Y", "4c", 0.1094, 0.25, 0.8488], ["Y", "4c", 0.1581, 0.25, 0.5402], ["Y", "4c", 0.2673, 0.25, 0.2637], ["Y", "4c", 0.3528, 0.25, 0.5841], ["Y", "4c", 0.4661, 0.25, 0.8868], ["Te", "4c", 0.1265, 0.25, 0.2848], ["Te", "4c", 0.2398, 0.25, 0.9777], ["Te", "4c", 0.4296, 0.25, 0.1531]], "relaxed_in": "r²SCAN+rVV10", "before_relaxation": {"source": "a guess, made by putting other elements into another crystal's structure, and relaxing or resizing it with learned potentials", "space_group": "Pnma", "cell": {"a": 22.139, "b": 4.092, "c": 11.544}, "sites": [["Y", "4c", 0.0162, 0.25, 0.1139], ["Y", "4c", 0.111, 0.25, 0.8486], ["Y", "4c", 0.1596, 0.25, 0.5456], ["Y", "4c", 0.2664, 0.25, 0.2696], ["Y", "4c", 0.3525, 0.25, 0.5868], ["Y", "4c", 0.4657, 0.25, 0.8855], ["Te", "4c", 0.1274, 0.25, 0.2888], ["Te", "4c", 0.24, 0.25, 0.9846], ["Te", "4c", 0.4313, 0.25, 0.1504]]}}, "notes_on_the_results": {"notes": ["Through its 2 to 5 Te, each Y shares a face with 0 to 1 Y, edges with 2 to 11 Y, and corners with 10 to 18 Y (Y–Te–Y 64 to 146°).", "The relaxed crystal is itself among the listed phases, one built by analogy with a form of Dy₂Te.", "The magnetic order is undecided, since the lowest states are too close to rank with confidence. DFT often gives a metal weak moments that the real one lacks, so this one's may not be real."]}, "run_times": {"relaxation_and_ground_state": ["The learned potential PET-MAD, first guess at the structure, which DFT may not use (36 atoms): 14 s on 4 vCPUs (AMD EPYC).", "r²SCAN+rVV10 single point, 20 runs: from 23 s (36 atoms, 42 k-points, light settings) to 12 min (36 atoms, 42 k-points, spin-polarised, light settings) on 16 vCPUs, summing to 81 min.", "r²SCAN+rVV10 relaxation (36 atoms, 42 k-points, spin-polarised, 6 steps): 4.9 min on 16 vCPUs (Intel Xeon).", "r²SCAN+rVV10 single point with band energies (36 atoms, 96 k-points, bands at 66 k-points, spin-polarised): 6.5 min on 16 vCPUs (Intel Xeon).", "r²SCAN+rVV10 single point with density of states (36 atoms, 24 k-points, 192-point k-mesh for the density of states, spin-polarised): 2.7 min on 16 vCPUs (Intel Xeon).", "r²SCAN+rVV10+SOC single point with density of states (36 atoms, 24 k-points, 192-point k-mesh for the density of states): 8.8 min on 16 vCPUs (Intel Xeon).", "Together these used 28 vCPU-hours."]}}